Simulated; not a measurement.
{"material": "Rh(111) on LiNbO₃(11−20) (lithium niobate structure)", "family": "metal films on oxides and halides", "design": {"metal": "Rh(111)", "substrate": "LiNbO3(11-20)"}, "interface": "Rh(111) on LiNbO₃(11−20) (lithium niobate structure)", "metal_structure": "fcc", "model": "A clean film on a clean face, at 0 K. It is strained to a common cell with at least six of its atoms to a layer, and never to a smaller one or a multiple of that, even where the two lattices match, so it usually meets the face at many different sites. The work of adhesion is the work to part them, or twice the metal's surface energy if that is less. The contact angle follows from it by the Young–Dupré equation.", "method": "r²SCAN+rVV10 with PAW at 450 eV, in the DFT code. The learned potential PET-MAD searched for the face's reconstruction and the film's placing, and DFT relaxed the lowest that it found, with the ceramic's lower half held and the film's outer layers rigid. There is no dipole correction. Each material's crystal and surface energy, and an insulator's band edges, were calculated once beforehand, and aren't among this design's timed runs.", "check_against_measurements": {"summary": "The work of adhesion was compared with published wetting, mostly read at second hand (Harding 1970, Ogino 1973, Li 1992, Gladkikh 2015, and others). Nearly all is of liquid drops, whose works were divided by 0.78, the median ratio of the liquids' measured tensions to the calculated surface energies. On 46 pairs, changes were 0.73 J/m² off, against 0.84 for predicting none, but changes of substrate alone were no better than predicting none, and Fe, Co and Ni on silica came out about 1 J/m² too low. So the least change is supported only for a change of metal. A single contact angle, fitted to all pairs, does better, at 0.60. Pairs that reacted in the laboratory were left out, though some are allowed here, such as Ti on MgO. The angle was not scored, and the height and the barrier are unchecked. Three pairs that were found later, on Y₂O₃ and BaTiO₃, were missed by 0.4 to 0.6 J/m², and leave those figures nearly as they are. Only 16 of the listed crystals were compared, so the rest are unchecked, as are films of Sb, Bi and compounds.", "properties": {"work of adhesion": {"bar": "missed, with an error in a change of 0.73 J/m² where at most 0.45 was allowed, and 73% of signs right where 80% were needed", "least_change_taken_as_resolved": "0.8 J/m²"}}, "failed": {"a work of adhesion's change between two substrates": "an error in a change of 0.68 J/m², against a bar of 0.45 and 0.60 for predicting no change"}}, "warnings": ["There is no Hubbard U, and no spin unless the metal is a magnet, so electrons that pass to the oxide's cations are poorly described."], "work_of_adhesion_J_per_m2": 1.27, "work_to_part_J_per_m2": 1.27, "work_to_part_before_sides_relax_J_per_m2": 2.22, "work_to_part_by_PET_MAD_J_per_m2": 0.8, "contact_angle_degrees": 122, "metal_surface_energy_J_per_m2": 2.67, "ceramic_surface_energy_mean_of_both_faces_J_per_m2": 1.41, "first_layer_above_highest_ceramic_atom_angstrom": 1.69, "first_layer_to_nearest_ceramic_atom": {"Rh–O": {"least_angstrom": 1.99, "mean_angstrom": 2.43}, "Rh–Li": {"least_angstrom": 2.81, "mean_angstrom": 3.24}, "Rh–Nb": {"least_angstrom": 2.51, "mean_angstrom": 3.21}}, "in_the_top_angstrom_of_a_cell_of_the_bare_face": "3 O, 2 Li and 2 Nb", "area_angstrom2": 122.6, "film_principal_strains": [0.0401, -0.0012], "angle_as_laid_between_film_shortest_in_plane_bond_and_face_shortest_repeat_degrees": 25.4, "k_mesh": [3, 2, 1], "electron_barrier_with_HSE06_edges_eV": 1.4, "ceramic_HSE06_gap_on_its_mesh_eV": 5.07, "barrier_range_over_the_middle_atoms_eV": 1.3, "barrier_definition": "The bulk's HSE06 conduction edge, lined up on the electrostatic potential at the slab's middle atoms, less the slab's r²SCAN+rVV10 Fermi level. The range is the span of those atoms' line-ups. That span is between single sites of a thin, relaxed slab, and isn't the mean's error. In 173 test designs the innermost atoms alone moved the mean by at most about 0.25 eV.", "bulk_HSE06_and_r2SCAN_edges_seconds_on_16_CPUs": 8, "crystals": ["LiNbO₃ is indexed in R3c, with a = 5.114 Å, c = 13.845 Å, as DFT relaxed it. It started from the Crystallography Open Database's entry 2101175, which PET-MAD relaxed first."], "structure_relaxed_by_PET_MAD": {"cell_angstrom": [[-8.01, -5.455, 0.0], [6.465, -10.909, 0.0], [0.0, 0.0, 28.844]], "elements": ["O", "O", "O", "O", "O", "O", "O", "O", "O", "Li", "Li", "Li", "Li", "Li", "Li", "Nb", "Nb", "Nb", "Nb", "Nb", "Nb", "O", "O", "O", "O", "O", "O", "O", "O", "O", "O", "O", "O", "O", "O", "O", "O", "O", "O", "Li", "Li", "Li", "Li", "Li", "Li", "Nb", "Nb", "Nb", "Nb", "Nb", "Nb", "O", "O", "O", "O", "O", "O", "O", "O", "O", "O", "O", "O", "O", "O", "O", "O", "O", "O", "Li", "Li", "Li", "Li", "Li", "Li", "Nb", "Nb", "Nb", "Nb", "Nb", "Nb", "O", "O", "O", "O", "O", "O", "O", "O", "O", "O", "O", "O", "O", "O", "O", "O", "O", "O", "Li", "Li", "Li", "Li", "Li", "Li", "Nb", "Nb", "Nb", "Nb", "Nb", "Nb", "O", "O", "O", "O", "O", "O", "O", "O", "O", "Rh", "Rh", "Rh", "Rh", "Rh", "Rh", "Rh", "Rh", "Rh", "Rh", "Rh", "Rh", "Rh", "Rh", "Rh", "Rh", "Rh", "Rh", "Rh", "Rh", "Rh", "Rh", "Rh", "Rh", "Rh", "Rh", "Rh", "Rh", "Rh", "Rh", "Rh", "Rh", "Rh", "Rh", "Rh", "Rh", "Rh", "Rh", "Rh", "Rh", "Rh", "Rh", "Rh", "Rh", "Rh", "Rh", "Rh", "Rh", "Rh", "Rh", "Rh", "Rh", "Rh", "Rh", "Rh", "Rh", "Rh", "Rh", "Rh", "Rh", "Rh", "Rh", "Rh", "Rh", "Rh", "Rh", "Rh", "Rh", "Rh", "Rh", "Rh", "Rh", "Rh", "Rh", "Rh", "Rh"], "positions_angstrom": [[2.347, -4.038, 5.5], [-5.148, -4.038, 5.5], [1.832, -9.493, 5.5], [-2.151, -5.815, 5.59], [4.829, -11.269, 5.59], [-2.666, -11.269, 5.59], [0.164, -2.372, 5.725], [-0.867, -13.281, 5.725], [-0.352, -7.826, 5.725], [-0.377, -4.988, 6.167], [-1.407, -15.897, 6.167], [-0.892, -10.443, 6.167], [-4.532, -10.804, 6.216], [-4.017, -5.349, 6.216], [2.962, -10.804, 6.216], [-2.118, -7.36, 6.498], [-1.603, -1.906, 6.498], [-2.633, -12.815, 6.498], [-6.047, -8.039, 6.416], [0.933, -13.493, 6.416], [1.448, -8.039, 6.416], [-4.104, -7.449, 6.51], [2.875, -12.904, 6.51], [3.391, -7.449, 6.51], [-6.34, -5.956, 7.259], [0.64, -11.411, 7.259], [1.155, -5.956, 7.259], [-1.911, -9.328, 7.388], [-1.396, -3.874, 7.388], [-2.426, -14.783, 7.388], [-1.617, -6.659, 8.132], [-1.102, -1.205, 8.132], [-2.132, -12.114, 8.132], [1.561, -3.222, 8.112], [0.531, -14.132, 8.112], [1.046, -8.677, 8.112], [-4.396, -10.332, 8.302], [-3.88, -4.878, 8.302], [3.1, -10.332, 8.302], [-4.627, -8.245, 9.195], [2.353, -13.7, 9.195], [2.868, -8.245, 9.195], [-0.166, -2.682, 9.07], [-1.196, -13.591, 9.07], [-0.681, -8.136, 9.07], [1.601, -5.2, 8.887], [-5.894, -5.2, 8.887], [1.086, -10.655, 8.887], [-2.608, -10.237, 8.903], [-2.092, -4.782, 8.903], [4.888, -10.237, 8.903], [-0.107, -4.854, 9.646], [-1.138, -15.763, 9.646], [-0.622, -10.308, 9.646], [-2.762, -8.636, 9.888], [-2.247, -3.182, 9.888], [4.733, -8.636, 9.888], [-5.348, -6.616, 9.973], [1.632, -12.07, 9.973], [2.147, -6.616, 9.973], [-5.638, -9.324, 10.599], [-5.117, -3.883, 10.599], [1.883, -9.347, 10.581], [-2.449, -5.906, 10.646], [4.43, -11.352, 10.645], [-3.035, -11.345, 10.65], [0.15, -2.078, 10.935], [-0.871, -13.037, 10.939], [-0.34, -7.596, 10.94], [-0.55, -5.449, 11.384], [-7.865, -5.363, 11.432], [-1.011, -10.694, 11.586], [3.217, -5.416, 11.492], [-4.225, -5.456, 11.432], [2.601, -10.969, 11.358], [-2.342, -7.662, 11.628], [-1.853, -2.069, 11.551], [-2.836, -12.949, 11.607], [-6.106, -7.827, 11.584], [0.857, -13.344, 11.632], [1.404, -7.863, 11.57], [-4.146, -7.54, 12.171], [2.833, -13.01, 12.205], [3.387, -7.54, 12.231], [-6.23, -5.87, 12.447], [0.744, -11.331, 12.483], [1.203, -5.882, 12.427], [-1.917, -9.255, 12.574], [-1.323, -3.895, 12.45], [-2.389, -14.868, 12.402], [-1.651, -6.589, 13.237], [-1.219, -1.213, 13.186], [-2.152, -12.012, 13.177], [1.532, -3.123, 13.316], [0.422, -14.092, 13.313], [1.063, -8.592, 13.283], [-4.433, -10.333, 13.622], [-3.833, -4.682, 13.517], [3.17, -10.086, 13.803], [-4.434, -8.2, 13.975], [-3.856, -2.662, 14.136], [2.903, -8.054, 14.103], [0.09, -2.116, 14.299], [-1.048, -13.207, 14.277], [-0.866, -8.182, 14.092], [1.646, -5.097, 14.024], [-5.745, -5.177, 14.131], [1.21, -10.552, 14.106], [-2.635, -10.415, 14.426], [-1.978, -4.801, 13.917], [5.078, -10.278, 13.954], [-0.102, -4.838, 14.8], [-1.116, -16.458, 14.753], [-0.584, -10.132, 14.757], [-2.858, -8.596, 14.946], [-2.174, -3.244, 15.116], [-2.503, -14.215, 14.957], [-4.99, -6.672, 14.85], [1.743, -12.099, 14.974], [1.982, -6.627, 15.119], [-3.66, -16.066, 16.923], [-1.92, -14.026, 16.877], [-8.106, -17.546, 16.947], [-6.296, -15.443, 16.946], [-2.771, -18.636, 16.824], [-0.98, -16.638, 16.83], [0.827, -14.643, 16.818], [-5.485, -18.016, 16.895], [-1.737, -21.226, 16.883], [0.013, -19.232, 16.879], [1.776, -17.216, 16.84], [-4.514, -20.629, 16.796], [-0.786, -23.802, 16.858], [0.976, -21.783, 16.831], [2.758, -19.8, 16.834], [-3.54, -23.203, 16.855], [-4.539, -13.496, 16.968], [3.663, -22.368, 16.672], [-2.45, -25.877, 16.864], [-5.13, -16.532, 19.068], [-3.375, -14.505, 19.056], [-1.582, -12.516, 19.008], [-7.844, -15.951, 19.06], [-4.258, -19.07, 19.013], [-2.402, -17.16, 18.974], [-0.675, -15.088, 18.994], [-6.911, -18.552, 19.057], [-3.26, -21.703, 18.98], [-1.489, -19.686, 19.004], [0.265, -17.655, 19.006], [-5.935, -21.14, 18.953], [-2.275, -24.292, 18.938], [-0.564, -22.233, 19.036], [1.287, -20.301, 18.934], [2.971, -18.237, 19.016], [0.397, -24.821, 19.055], [2.185, -22.825, 19.055], [3.949, -20.833, 19.007], [-6.643, -16.979, 21.157], [-4.875, -14.969, 21.157], [-3.108, -12.96, 21.157], [-1.34, -10.95, 21.157], [-5.704, -19.562, 21.157], [-3.936, -17.553, 21.157], [-2.168, -15.543, 21.157], [-0.401, -13.534, 21.157], [-4.764, -22.146, 21.157], [-2.996, -20.137, 21.157], [-1.229, -18.127, 21.157], [0.539, -16.117, 21.157], [-3.825, -24.73, 21.157], [-2.057, -22.72, 21.157], [-0.289, -20.711, 21.157], [1.478, -18.701, 21.157], [-1.118, -25.304, 21.157], [0.65, -23.294, 21.157], [2.418, -21.285, 21.157], [-3.66, -16.022, 23.344], [-1.892, -14.012, 23.344], [-8.135, -17.457, 23.344], [-6.367, -15.448, 23.344], [-2.72, -18.606, 23.344], [-0.953, -16.596, 23.344], [0.815, -14.586, 23.344], [-5.428, -18.031, 23.344], [-1.781, -21.189, 23.344], [-0.013, -19.18, 23.344], [1.754, -17.17, 23.344], [-4.488, -20.615, 23.344], [-0.842, -23.773, 23.344], [0.926, -21.763, 23.344], [2.694, -19.754, 23.344], [-3.549, -23.199, 23.344], [-4.599, -13.438, 23.344], [3.633, -22.338, 23.344], [-2.609, -25.783, 23.344]]}, "structure_relaxed_by_DFT": {"cell_angstrom": [[-8.01, -5.455, 0.0], [6.465, -10.909, 0.0], [0.0, 0.0, 28.844]], "elements": ["O", "O", "O", "O", "O", "O", "O", "O", "O", "Li", "Li", "Li", "Li", "Li", "Li", "Nb", "Nb", "Nb", "Nb", "Nb", "Nb", "O", "O", "O", "O", "O", "O", "O", "O", "O", "O", "O", "O", "O", "O", "O", "O", "O", "O", "Li", "Li", "Li", "Li", "Li", "Li", "Nb", "Nb", "Nb", "Nb", "Nb", "Nb", "O", "O", "O", "O", "O", "O", "O", "O", "O", "O", "O", "O", "O", "O", "O", "O", "O", "O", "Li", "Li", "Li", "Li", "Li", "Li", "Nb", "Nb", "Nb", "Nb", "Nb", "Nb", "O", "O", "O", "O", "O", "O", "O", "O", "O", "O", "O", "O", "O", "O", "O", "O", "O", "O", "Li", "Li", "Li", "Li", "Li", "Li", "Nb", "Nb", "Nb", "Nb", "Nb", "Nb", "O", "O", "O", "O", "O", "O", "O", "O", "O", "Rh", "Rh", "Rh", "Rh", "Rh", "Rh", "Rh", "Rh", "Rh", "Rh", "Rh", "Rh", "Rh", "Rh", "Rh", "Rh", "Rh", "Rh", "Rh", "Rh", "Rh", "Rh", "Rh", "Rh", "Rh", "Rh", "Rh", "Rh", "Rh", "Rh", "Rh", "Rh", "Rh", "Rh", "Rh", "Rh", "Rh", "Rh", "Rh", "Rh", "Rh", "Rh", "Rh", "Rh", "Rh", "Rh", "Rh", "Rh", "Rh", "Rh", "Rh", "Rh", "Rh", "Rh", "Rh", "Rh", "Rh", "Rh", "Rh", "Rh", "Rh", "Rh", "Rh", "Rh", "Rh", "Rh", "Rh", "Rh", "Rh", "Rh", "Rh", "Rh", "Rh", "Rh", "Rh", "Rh"], "positions_angstrom": [[2.347, -4.038, 5.5], [-5.148, -4.038, 5.5], [1.832, -9.493, 5.5], [-2.151, -5.815, 5.59], [4.829, -11.269, 5.59], [-2.666, -11.269, 5.59], [0.164, -2.372, 5.725], [-0.867, -13.281, 5.725], [-0.352, -7.826, 5.725], [-0.377, -4.988, 6.167], [-1.407, -15.897, 6.167], [-0.892, -10.443, 6.167], [-4.532, -10.804, 6.216], [-4.017, -5.349, 6.216], [2.962, -10.804, 6.216], [-2.118, -7.36, 6.498], [-1.603, -1.906, 6.498], [-2.633, -12.815, 6.498], [-6.047, -8.039, 6.416], [0.933, -13.493, 6.416], [1.448, -8.039, 6.416], [-4.104, -7.449, 6.51], [2.875, -12.904, 6.51], [3.391, -7.449, 6.51], [-6.34, -5.956, 7.259], [0.64, -11.411, 7.259], [1.155, -5.956, 7.259], [-1.911, -9.328, 7.388], [-1.396, -3.874, 7.388], [-2.426, -14.783, 7.388], [-1.617, -6.659, 8.132], [-1.102, -1.205, 8.132], [-2.132, -12.114, 8.132], [1.561, -3.222, 8.112], [0.531, -14.132, 8.112], [1.046, -8.677, 8.112], [-4.396, -10.332, 8.302], [-3.88, -4.878, 8.302], [3.1, -10.332, 8.302], [-4.627, -8.245, 9.195], [2.353, -13.7, 9.195], [2.868, -8.245, 9.195], [-0.166, -2.682, 9.07], [-1.196, -13.591, 9.07], [-0.681, -8.136, 9.07], [1.601, -5.2, 8.887], [-5.894, -5.2, 8.887], [1.086, -10.655, 8.887], [-2.608, -10.237, 8.903], [-2.092, -4.782, 8.903], [4.888, -10.237, 8.903], [-0.107, -4.854, 9.646], [-1.138, -15.763, 9.646], [-0.622, -10.308, 9.646], [-2.762, -8.636, 9.888], [-2.247, -3.182, 9.888], [4.733, -8.636, 9.888], [-5.348, -6.616, 9.973], [1.632, -12.07, 9.973], [2.147, -6.616, 9.973], [-5.642, -9.312, 10.575], [-5.123, -3.874, 10.564], [1.873, -9.346, 10.558], [-2.447, -5.889, 10.61], [4.435, -11.343, 10.611], [-3.011, -11.364, 10.61], [0.142, -2.093, 10.899], [-0.882, -13.05, 10.93], [-0.347, -7.587, 10.899], [-0.544, -5.426, 11.404], [-7.907, -5.281, 11.495], [-1.013, -10.73, 11.602], [3.268, -5.381, 11.477], [-4.238, -5.416, 11.451], [2.625, -10.9, 11.457], [-2.345, -7.656, 11.615], [-1.854, -2.056, 11.552], [-2.846, -12.991, 11.643], [-6.128, -7.802, 11.57], [0.849, -13.322, 11.616], [1.384, -7.857, 11.559], [-4.142, -7.536, 12.142], [2.833, -13.01, 12.187], [3.36, -7.516, 12.21], [-6.237, -5.873, 12.418], [0.72, -11.369, 12.517], [1.197, -5.889, 12.408], [-1.908, -9.246, 12.519], [-1.337, -3.868, 12.44], [-2.481, -14.823, 12.444], [-1.622, -6.584, 13.176], [-1.213, -1.161, 13.126], [-2.162, -11.972, 13.15], [1.527, -3.123, 13.286], [0.433, -14.132, 13.26], [1.043, -8.6, 13.248], [-4.421, -10.306, 13.55], [-3.837, -4.7, 13.457], [3.139, -10.126, 13.72], [-4.426, -8.217, 13.916], [-3.899, -2.702, 14.06], [2.859, -8.076, 14.016], [0.067, -2.131, 14.219], [-0.945, -13.115, 14.189], [-0.831, -8.178, 14.024], [1.672, -5.087, 13.994], [-5.73, -5.174, 14.129], [1.248, -10.546, 14.162], [-2.637, -10.39, 14.395], [-1.989, -4.816, 13.896], [5.062, -10.292, 14.098], [-0.104, -4.829, 14.713], [-1.108, -16.511, 14.696], [-0.626, -10.095, 14.689], [-2.834, -8.548, 14.888], [-2.178, -3.21, 15.049], [-2.374, -14.117, 14.835], [-4.974, -6.696, 14.786], [1.615, -12.229, 14.926], [1.98, -6.669, 15.051], [-3.629, -16.103, 16.726], [-1.892, -14.072, 16.768], [-8.061, -17.588, 16.784], [-6.265, -15.481, 16.759], [-2.742, -18.673, 16.725], [-0.945, -16.684, 16.745], [0.858, -14.693, 16.708], [-5.449, -18.064, 16.769], [-1.724, -21.272, 16.774], [0.046, -19.273, 16.785], [1.812, -17.268, 16.762], [-4.458, -20.679, 16.674], [-0.765, -23.837, 16.735], [0.987, -21.823, 16.725], [2.761, -19.843, 16.728], [-3.512, -23.279, 16.74], [-4.506, -13.54, 16.823], [3.705, -22.428, 16.634], [-2.442, -25.913, 16.732], [-5.108, -16.569, 18.936], [-3.346, -14.551, 18.931], [-1.541, -12.556, 18.89], [-7.809, -15.997, 18.928], [-4.211, -19.117, 18.909], [-2.396, -17.166, 18.872], [-0.642, -15.132, 18.882], [-6.879, -18.578, 18.935], [-3.243, -21.748, 18.867], [-1.473, -19.714, 18.892], [0.294, -17.704, 18.901], [-5.929, -21.161, 18.848], [-2.257, -24.332, 18.84], [-0.532, -22.29, 18.918], [1.286, -20.336, 18.852], [3.007, -18.292, 18.91], [0.422, -24.875, 18.937], [2.201, -22.881, 18.93], [3.978, -20.881, 18.895], [-6.618, -17.023, 21.028], [-4.85, -15.013, 21.028], [-3.082, -13.004, 21.028], [-1.314, -10.994, 21.028], [-5.678, -19.606, 21.028], [-3.91, -17.597, 21.028], [-2.143, -15.587, 21.028], [-0.375, -13.578, 21.028], [-4.739, -22.19, 21.028], [-2.971, -20.181, 21.028], [-1.203, -18.171, 21.028], [0.564, -16.162, 21.028], [-3.799, -24.774, 21.028], [-2.032, -22.764, 21.028], [-0.264, -20.755, 21.028], [1.504, -18.745, 21.028], [-1.092, -25.348, 21.028], [0.676, -23.339, 21.028], [2.443, -21.329, 21.028], [-3.634, -16.066, 23.215], [-1.867, -14.056, 23.215], [-8.109, -17.501, 23.215], [-6.341, -15.492, 23.215], [-2.695, -18.65, 23.215], [-0.927, -16.64, 23.215], [0.84, -14.63, 23.215], [-5.402, -18.075, 23.215], [-1.756, -21.233, 23.215], [0.012, -19.224, 23.215], [1.78, -17.214, 23.215], [-4.463, -20.659, 23.215], [-0.816, -23.817, 23.215], [0.952, -21.808, 23.215], [2.719, -19.798, 23.215], [-3.523, -23.243, 23.215], [-4.574, -13.482, 23.215], [3.659, -22.382, 23.215], [-2.584, -25.827, 23.215]]}, "run_times": ["search of a film's placings with PET-MAD (196 atoms): 267 s on 16 vCPUs (AMD EPYC).", "r²SCAN+rVV10 relaxation of a slab, 5 runs (76 to 196 atoms): 76 to 959 s each on 16 vCPUs (AMD EPYC, Intel Xeon).", "r²SCAN+rVV10 levels of a slab (196 atoms): 189 s on 16 vCPUs (Intel Xeon)."]}